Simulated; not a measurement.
{"what": "The least recoil energy that knocks MoO₂ off a surface, as in sputtering and in the ion step of plasma atomic layer etching", "surface": "a monolayer of MoS₂, then modified (added O: 16 in the cell, or 11.5 per nm²)", "kick": "It's given to the group MoO₂, led by its Mo, along the outward normal. All its atoms get the same velocity, whereas a real collision usually hits one. Of a recoil of the Mo alone, only 75% would be the motion of the group as a whole, so its threshold could be quite different.", "series": "Other records change the material, its ending, the modifier, its coverage, the kicked atoms or the angle.", "method": "Born–Oppenheimer molecular dynamics in plane-wave PAW DFT, with r²SCAN in VASP, a cutoff of 400 eV and no dipole correction. It has Γ alone, Gaussian smearing of 0.08 eV, whose free energy it follows, and the PAW files Mo, O and S.", "search": "The kicked atoms are given one common velocity, and the rest start still, at 0 K. Velocity Verlet moves them on VASP's forces, with no thermostat and a time step that keeps each move under about 0.1 Å. As bonds stretch, the electrons are solved again from spin-polarised starts, and a lower state is taken. A trial near the threshold then goes back to about where that state became the lower. The energy that it still gains is added to the outward motion of the kicked atoms and their ligands. A trial ends once the leading atom has turned back, or has come clear, with whatever it carries, by 2.5 Å more than the covalent radii's sum and at least 4 Å, or by 0.8 Å less once it's over the whole slab and pulled by under 0.2 eV/Å. One that does neither in 1.6 ps or 700 steps, or that nears the slab's next image, counts as not leaving. One that is clear counts as leaving if it has energy to spare. That is its kinetic energy along the normal, less the binding that remains and the numerical drift of the total energy, of which a hot molecule, or one with atoms that weren't kicked, is charged only its rise's share. The binding comes from the slab and the fragment calculated apart, each neutral and as it stands. Kicks are tried until one that takes it off and one that doesn't lie within 6%. That assumes that a stronger kick never does less, which can fail where the atom runs into others or can take them with it. Where that seemed likely, a weaker kick was tried too.", "limits": "This is one site and one direction, and counts only the first flight. What leaves is taken to be neutral, and the electrons stay in their lowest state that was found. Their total spin is free to change, which a real flight may be too quick for, and would then cost more. There are no vibrations, which would spread the threshold, and no spin–orbit coupling, which would lower it for a heavy open-shell atom. It isn't the ion energy at which sputtering begins, since an ion passes on only part of its energy, and that has to be turned outwards.", "check_against_measurements": "Three thresholds in r²SCAN were checked against electron-beam damage. A threshold's largest part is the energy to free an atom, which was checked by 24 elements' cohesive energies, without zero-point or spin–orbit terms. In r²SCAN those are a mean of 0.36 eV (6%) off, and the differences between elements 0.51 eV (25%), of which 94% have the right sign. The three thresholds meet the marks that were set beforehand, and those differences miss theirs, of 20%. Neither check has a surface of this sort, so it's unchecked.", "slab": "Mo₁₆O₁₆S₃₂, over 140 Å². The sheet has the bulk crystal's lattice, and hangs free. The modified layer is the lowest, in r²SCAN+rVV10 in our DFT code, of those that learned potentials proposed after 32,330 trial structures. A plasma leaves a layer that is less ordered, and often thicker. Its lattice is r²SCAN+rVV10's, from our DFT code. Its free atoms were relaxed in r²SCAN in VASP, to a largest force of 0.04 eV/Å.", "threshold_in_r²SCAN": {"eV": 4.63, "between_eV": [4.444, 4.688], "found": "where the spare energy vanishes, by interpolation", "the_Mo_leaves_just_above_it_as": "MoO₉S₃"}, "the_kicked_atoms": {"about": "In r²SCAN, before the kick. Bonds are judged by distance, up to 1.25 times the covalent radii's sum, but none is counted between a compound's cations, and only one for an H on a non-metal. Bader's charges scatter by about 0.1 e between like atoms.", "kicked_mass_Da": 127.9, "depth_of_the_Mo_under_the_highest_atom_Å": 2.41, "bonds_to_the_rest_Å": {"Mo–O": [2.0, 2.03, 2.1]}, "bonds_within_the_group_Å": {"Mo–O": [1.69, 1.71]}, "Bader_charges_e": {"the_kicked_Mo": 2.4, "the_whole_group": 1.14, "mean_of_the_atoms_that_hold_it": {"O": -1.28}}, "the_slab's_gap_on_these_k_points_eV": 0.12, "the_slab's_moment_μB": 1.72}, "frozen_removal_energy": {"about": "The energy to take the kicked atoms far away with every atom frozen, theirs and the slab's, as single points on the r²SCAN structure. The slab and the free atoms are each neutral, and each the lowest that a few starting spins led to. The other methods start from r²SCAN's electronic states, and only rVV10 has long-range dispersion. Nothing relaxes, so it's more than a desorption energy.", "eV": {"r²SCAN": 8.96, "r²SCAN+rVV10": 9.29, "PBEsol": 8.83, "RPBE": 7.35, "HSE06": 9.13}, "the_methods": "agree that it costs energy", "spread_eV": 1.95, "spread_%_of_r²SCAN's": 21.7, "moments_in_r²SCAN_μB": {"free MoO₂": 2, "the slab that is left": 0.07}}, "trials_in_r²SCAN": [{"kick_eV": 4.444, "outcome": "MoO₉S₃ comes clear, but would fall back", "after_fs": 949, "steps_calculated": 318, "highest_rise_of_the_group's_centre_Å": 4.81, "binding_that_remains_eV": 0.38, "spare_eV": -0.42, "drift_of_the_total_energy_%_of_the_kick": 18.7}, {"kick_eV": 4.688, "outcome": "MoO₉S₃ leaves", "after_fs": 880, "steps_calculated": 295, "highest_rise_of_the_group's_centre_Å": 5.2, "binding_that_remains_eV": 0.05, "spare_eV": 0.13, "drift_of_the_total_energy_%_of_the_kick": 13.5}, {"kick_eV": 4.946, "outcome": "MoO₉S₃ leaves", "after_fs": 705, "steps_calculated": 237, "highest_rise_of_the_group's_centre_Å": 5.8, "binding_that_remains_eV": 0.28, "spare_eV": 0.12, "drift_of_the_total_energy_%_of_the_kick": 12.0}, {"kick_eV": 5.463, "outcome": "MoO₉S₃ leaves", "after_fs": 618, "steps_calculated": 209, "highest_rise_of_the_group's_centre_Å": 6.0, "binding_that_remains_eV": 0.16, "spare_eV": 0.68, "drift_of_the_total_energy_%_of_the_kick": 10.0}, {"kick_eV": 9.105, "outcome": "MoO₉S₃ leaves", "after_fs": 381, "steps_calculated": 146, "highest_rise_of_the_group's_centre_Å": 6.15, "kinetic_energy_along_the_normal_eV": 2.73, "binding_that_remains_eV": 0.2, "spare_eV": 2.31, "drift_of_the_total_energy_%_of_the_kick": 5.0}, {"kick_eV": 12.85, "outcome": "MoO₉S₃ leaves", "after_fs": 374, "steps_calculated": 157, "highest_rise_of_the_group's_centre_Å": 7.81, "kinetic_energy_along_the_normal_eV": 4.55, "binding_that_remains_eV": 0.04, "spare_eV": 4.21, "drift_of_the_total_energy_%_of_the_kick": 4.2}], "the_slowest_flight_that_left": {"about": "In r²SCAN, after the kick of 4.688 eV. The rise, the kinetic energy and the pull are along the normal, for the centre of mass of the kicked atoms with any ligands that hung on them, less any that have broken away. Their moment is that within the PAW spheres, which hold only part of it.", "columns": ["fs", "rise_Å", "kinetic_energy_eV", "the_cell's_potential_energy_eV", "pull_back_eV_per_Å", "moment_μB"], "rows": [[20.04, 0.51, 3.74, 0.77, 3.06, 0.0], [44.04, 2.05, 1.64, 3.35, 0.0], [80.04, 1.51, 0.85, 1.8, 0.0], [124.42, 2.0, 0.87, 2.24, 0.02], [168.77, 2.53, 0.96, 2.28, 0.53, 0.04], [222.77, 3.01, 0.15, 2.58, 1.43, 0.06], [345.76, 3.5, 0.11, 2.72, 0.42, 0.18], [486.76, 4.01, 0.09, 3.23, 0.24, 0.11], [612.75, 4.51, 0.15, 3.05, 0.78, 0.12], [789.75, 5.0, 0.07, 2.88, -0.86, 0.11]], "hardest_pull_eV_per_Å": 3.56, "at_a_rise_of_Å": 0.84, "as_MoO₉S₃_comes_clear": {"angle_from_the_normal_deg": 40, "kinetic_energy_of_its_sideways_motion_eV": 0.22, "kinetic_energy_of_its_rotation_and_vibration_eV": 1.04, "kinetic_energy_of_the_slab_eV": 0.46, "largest_move_of_an_atom_of_the_slab_Å": 3.46}}, "tests_of_the_method": {"The frozen removal energy in r²SCAN on a shifted 2×2 mesh": {"eV": 8.95, "difference_eV": -0.02, "difference_%": -0.2}}, "structure": {"about": "In Å, with atoms counted from 0.", "cell": [[12.693, 0.0, 0.0], [-6.346, 10.992, 0.0], [0.0, 0.0, 22.1]], "symbols": ["S", "S", "S", "S", "S", "S", "S", "S", "S", "S", "S", "S", "S", "S", "S", "S", "Mo", "Mo", "Mo", "Mo", "Mo", "Mo", "Mo", "Mo", "Mo", "Mo", "Mo", "Mo", "Mo", "Mo", "Mo", "Mo", "S", "S", "S", "S", "S", "S", "S", "S", "S", "S", "S", "S", "S", "S", "S", "S", "O", "O", "O", "O", "O", "O", "O", "O", "O", "O", "O", "O", "O", "O", "O", "O"], "positions": [[1.565, 0.897, 1.93], [0.018, 3.726, 1.989], [-1.776, 6.291, 1.707], [-3.11, 9.162, 1.966], [4.772, 0.874, 1.979], [3.162, 3.666, 1.962], [1.503, 6.432, 2.12], [-0.018, 9.002, 2.252], [7.931, 0.825, 2.04], [6.334, 3.628, 1.93], [4.732, 6.43, 1.972], [3.109, 9.141, 2.061], [11.096, 0.893, 1.973], [9.501, 3.598, 1.943], [7.882, 6.41, 1.907], [6.33, 9.167, 1.822], [-0.002, 1.842, 3.514], [-1.67, 4.665, 3.45], [-3.146, 7.231, 3.423], [-4.805, 10.029, 3.455], [3.15, 1.805, 3.487], [1.666, 4.625, 3.559], [-1.28, 6.451, 7.814], [-1.54, 10.106, 3.591], [6.344, 1.831, 3.538], [4.781, 4.567, 3.51], [3.192, 7.285, 3.59], [1.566, 10.07, 3.672], [9.526, 1.801, 3.545], [7.907, 4.566, 3.476], [6.346, 7.401, 3.452], [4.815, 10.033, 3.502], [1.559, 0.857, 5.053], [-0.031, 3.761, 5.042], [-4.348, 6.905, 8.863], [-3.197, 9.092, 5.022], [4.712, 0.975, 5.073], [3.219, 3.601, 5.059], [1.972, 6.372, 6.683], [-0.107, 9.397, 6.666], [7.941, 0.96, 5.141], [6.361, 3.676, 5.082], [4.853, 6.425, 5.077], [3.256, 9.137, 5.13], [11.149, 0.881, 5.084], [9.513, 3.694, 5.043], [7.936, 6.444, 5.0], [6.684, 8.747, 7.498], [-1.806, 6.301, 4.539], [-0.039, 9.433, 5.03], [1.197, 9.016, 7.094], [1.864, 6.267, 4.862], [-1.858, 4.873, 7.517], [-6.323, 9.152, 4.563], [6.463, 10.176, 7.569], [-5.212, 6.018, 8.164], [-4.025, 6.71, 10.221], [2.63, 5.186, 7.158], [-0.773, 6.446, 9.428], [-0.614, 10.637, 7.14], [-3.13, 7.256, 8.022], [7.606, 8.384, 8.825], [0.467, 6.173, 6.888], [-1.118, 8.314, 6.865]], "held_atoms": [], "kicked_atoms": [22, 52, 58], "direction_of_the_kick": [0, 0, 1], "moves_of_over_0.2_Å_by_the_end_of_the_trial_at_4.688_eV": {"S 0": [-0.09, -0.35, 0.62], "S 1": [-0.1, -0.34, 0.6], "S 2": [0.14, -0.23, 0.75], "S 3": [-0.12, -0.35, 0.6], "S 4": [-0.1, -0.33, 0.58], "S 5": [-0.06, -0.4, 0.6], "S 6": [0.22, -0.49, 0.17], "S 7": [-0.08, -0.28, 0.36], "S 8": [-0.06, -0.28, 0.53], "S 9": [-0.03, -0.35, 0.6], "S 10": [-0.03, -0.42, 0.55], "S 11": [-0.07, -0.35, 0.49], "S 12": [-0.05, -0.33, 0.61], "S 13": [-0.04, -0.29, 0.63], "S 14": [-0.02, -0.34, 0.65], "S 15": [-0.08, -0.37, 0.57], "Mo 16": [-0.07, -0.31, 0.63], "Mo 17": [-0.04, -0.28, 0.63], "Mo 18": [-0.08, -0.3, 0.7], "Mo 19": [-0.12, -0.34, 0.6], "Mo 20": [-0.08, -0.36, 0.62], "Mo 21": [-0.08, -0.29, 0.51], "Mo 22": [-0.39, 4.4, 5.27], "Mo 23": [-0.07, -0.36, 0.54], "Mo 24": [-0.07, -0.35, 0.58], "Mo 25": [-0.07, -0.39, 0.59], "Mo 26": [-0.15, -0.43, 0.43], "Mo 27": [-0.13, -0.35, 0.44], "Mo 28": [-0.06, -0.33, 0.59], "Mo 29": [-0.05, -0.33, 0.63], "Mo 30": [-0.11, -0.36, 0.58], "Mo 31": [-0.11, -0.39, 0.56], "S 32": [-0.1, -0.34, 0.62], "S 33": [-0.05, -0.24, 0.62], "S 34": [1.49, 0.78, 4.7], "S 35": [-0.08, -0.26, 0.61], "S 36": [-0.03, -0.4, 0.61], "S 37": [-0.13, -0.28, 0.6], "S 38": [-0.64, 4.51, 5.24], "S 39": [0.04, -0.75, 0.51], "S 40": [-0.07, -0.41, 0.53], "S 41": [-0.06, -0.36, 0.59], "S 42": [-0.18, -0.36, 0.53], "S 43": [-0.23, -0.44, 0.47], "S 44": [-0.08, -0.38, 0.58], "S 45": [-0.03, -0.33, 0.62], "S 46": [-0.14, -0.31, 0.63], "S 47": [2.32, -1.69, 3.22], "O 48": [-0.09, -0.2, 0.65], "O 49": [-0.08, -0.35, 0.35], "O 50": [-2.49, 0.23, 0.57], "O 51": [-0.17, -0.29, 0.25], "O 52": [0.97, 6.78, 6.86], "O 53": [-0.14, -0.38, 0.59], "O 54": [3.72, -2.39, 2.7], "O 55": [3.56, 0.99, 5.04], "O 56": [0.25, 0.7, 4.41], "O 57": [-0.45, 4.71, 5.34], "O 58": [-2.05, 5.57, 3.11], "O 59": [0.61, -3.41, -0.11], "O 60": [0.69, 1.93, 5.5], "O 61": [1.16, -0.71, 3.45], "O 62": [-0.69, 4.09, 4.97], "O 63": [2.26, 0.98, 0.73]}}, "run_times": ["r²SCAN relaxation in VASP, 2 runs (64 atoms): 1,356 to 3,691 s each on 16 vCPUs (Intel Xeon).", "single point in VASP (r²SCAN), 10 runs (51 to 64 atoms): 249 to 1,654 s each on 16 vCPUs (AMD EPYC, Intel Xeon).", "single points of a free atom or molecule in VASP, in several spin states (r²SCAN), 7 runs (3 to 13 atoms): 216 to 1,743 s each on 16 vCPUs (AMD EPYC, Intel Xeon).", "a leg of a r²SCAN trajectory in VASP, 46 runs (64 atoms): 793 to 5,854 s each on 16 vCPUs (AMD EPYC, Intel Xeon).", "single points in VASP (r²SCAN, r²SCAN+rVV10, PBEsol, RPBE), 2 runs (61 to 64 atoms): 519 to 679 s each on 16 vCPUs (Intel Xeon).", "single points of a free atom or molecule in VASP, in several spin states (r²SCAN, r²SCAN+rVV10, PBEsol, RPBE) (3 atoms): 349 s on 16 vCPUs (AMD EPYC).", "r²SCAN single point in VASP, with Bader's charges by critic2 (64 atoms): 455 s on 16 vCPUs (Intel Xeon).", "single points in VASP (r²SCAN, HSE06), 2 runs (61 to 64 atoms): 1,411 to 1,651 s each on 16 vCPUs (AMD EPYC, Intel Xeon).", "single points of a free atom or molecule in VASP, in several spin states (r²SCAN, HSE06) (3 atoms): 271 s on 16 vCPUs (Intel Xeon)."]}